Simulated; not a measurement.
{"title": "Co-reactant's ligand exchange, on hydroxylated monoclinic HfO₂(-111), with 2.3 terminal OH and 2.3 bridging OH per nm²: first AlMe₂(OiPr) monomer binds at O–H and loses Me as CH₄; and in this step H₂O replaces the grafted group's Me with OH, releasing CH₄", "sort": "co-reactant's ligand exchange", "process": "Steps of this sort occur in a co-reactant's half-cycle of atomic layer deposition. These molecules and this surface are one of many combinations that were calculated for comparison, and need not be a working process.", "equation": "O–AlMe(OiPr)* + H₂O → O–Al(OH)(OiPr)* + CH₄", "notation": "A star marks what is bound to the surface. The atoms before a grafted atom count the surface's hydrogens that its ligands have taken, and it may be bonded to more. Me is methyl and OiPr is isopropoxo.", "surface": "hydroxylated monoclinic HfO₂(-111), with 2.3 terminal OH and 2.3 bridging OH per nm², carrying the product of O–H* + AlMe₂(OiPr) → O–AlMe(OiPr)* + CH₄. Its Al atom is bonded to one O and one OH of the face's own", "molecules": ["AlMe₂(OiPr), isopropoxodimethylaluminium (DMAI)", "H₂O, water", "CH₄, methane"], "series": [{"series": "on several surfaces: first AlMe₂(OiPr) monomer binds at X–H and loses Me as CH₄; and in this step H₂O replaces the grafted group's Me with OH, releasing CH₄", "what_changes": "the surface", "here": "hydroxylated monoclinic HfO₂(-111), with 2.3 terminal OH and 2.3 bridging OH per nm²"}, {"series": "on hydroxylated monoclinic HfO₂(-111), with 2.3 terminal OH and 2.3 bridging OH per nm²: first a precursor of Al binds at O–H and loses Me as CH₄; and in this step H₂O replaces the grafted group's Me with OH, releasing CH₄", "what_changes": "the rest of the precursor", "here": "AlMe₂(OiPr) monomer"}], "method": {"slab": "The slab was cut from the bulk crystal, with 3 trilayers, of which the lowest is held. Water was split on it, at places that were sought with the learned potential PET-MAD and ranked in r²SCAN+rVV10. Its back has the same ending, which is held too. The cell has r²SCAN+rVV10's own lattice constants. A terminal OH can lean over to bridge two Hf at almost no change of energy, so an adsorbate can move it. On the like face of ZrO₂ every OH is bridging. For this record DFT relaxed all but the 45 held atoms of the slab's 141 (AlHf₃₆C₄H₂₁O₇₉), in a periodic cell of 11.87 by 12.09 Å at 114° (1.31 nm²) that is 30 Å high.", "dft": "Plane-wave PAW DFT in our DFT code, with a cutoff of 540 eV (around which the plane waves fade out), the Γ point alone, Gaussian smearing of 0.01 eV and a dipole correction. Each gas is one molecule in a box, at the same cutoff. Structures were converged on r²SCAN+rVV10's own forces, to 0.03 eV/Å unless a doubt says otherwise, by our optimiser, in which a learned potential only chooses the next point. Each energy is then a single point with a search for lower electronic states, magnetic ones included. The values in HSE06-D3(BJ), rev-vdW-DF2, RPBE and ωB97M-V are such single points on r²SCAN+rVV10's structures, and not those methods' own minima or saddles. RPBE has no dispersion term, so can put a state that dispersion binds, as it does a large adsorbed molecule, far too high.", "search": "Paths were searched with the potential PET-MAD (PET-MAD-S 1.6, learned from r²SCAN without spin), with D3(BJ) added. From 2 choices of reacting atoms it relaxed 249 poses with the bonds half made, tried to climb from 34 of them to saddles, and drove the bonds from 20 other starts, and found 48 paths, repeats included. The choices were of these sorts: at the grafted Al, with the molecule's hydrogen going straight to the Me; at the grafted Al, with the molecule's proton passed on by an OH bonded to one Al and one Hf. A second learned potential made 145 further searches for saddles and relaxed 200 poses of the adsorbed gas. 5 of the lowest paths were then tried in DFT. The record gives one that runs downhill from the gas if there is one, and otherwise the lowest, preferring those without side reactions. Each saddle has a negative curvature in DFT, and was followed down on both sides. A lower path, or another reaction altogether, may exist. Any barrier between the gas and the path's start wasn't searched for in DFT.", "zero_point_terms": "They are harmonic, from the vibrations of 12 atoms at and around the reacting bonds, with all the others held. Each is for r²SCAN+rVV10's own states, and needn't suit a method whose value is between others.", "warnings": "The optimiser's points go through the program's interface for dynamics, which can warn of a trajectory's energy whenever the search jumps to an unrelated structure. A real change of electronic state at a given structure shows against its single point, and is then listed as a doubt."}, "known_errors": ["This sort of step missed our check against measurements. Against 4 measured apparent activation energies, of silanes with silica's OH and of water with Al–CH₃, with zero-point terms added, r²SCAN+rVV10 was off by 0.27 eV on average (31% of their mean size), and too low in 2. On the same structures the error was 0.26 eV (30%) in HSE06-D3(BJ), 0.28 eV (33%) in rev-vdW-DF2, 0.48 eV (56%) in RPBE. Of 5 differences over 0.3 eV between those cases, r²SCAN+rVV10 had the right sign in 3, and was off by 0.45 eV (55%) on average. One reference was measured in supercritical CO₂, and one is our slope through two measured rates. No barrier of a metal precursor, or on a nitride, was checked. As a rough test of energies, one molecule's ligand exchanges in r²SCAN+rVV10 released this share of a whole cycle's measured heat, which includes the film's condensation: 72% for Al₂O₃.", "In 97 random steps of this kind, searched with one potential, a second search with twice the tries found a path more than 0.1 eV lower, or one with no barrier, in 16, where barriers averaged 0.9 eV. Three slower ones hadn't ended, and neither search can find a mechanism that wasn't among its routes.", "On our structures, mostly of non-metals, VASP's single points repeated 133 of r²SCAN+rVV10's barriers to 0.008 eV on average (1% of their mean size), and 159 reaction energies to 0.012 eV (1%). A finer k-mesh moved such values by under 0.01 eV on average (under 1%), and by 0.17 eV at most.", "Energies are electronic ones, extrapolated to no smearing, with no zero-point, thermal or entropy terms and no spin–orbit coupling. They hold for this slab and coverage, and the slab's size wasn't varied for this case."], "doubts": ["Some of these results are doubtful; see the notes after them."], "reacting_bonds": {"site_and_mechanism": "at the grafted Al, with the molecule's hydrogen going straight to the Me", "bonds_to_form": ["H143–C127", "Al126–O142"], "bonds_to_break": ["O142–H143", "Al126–C127"]}, "outcome": "One saddle was found on the path.", "values": [{"quantity": "barrier", "definition": "The energy of the saddle less that of the adsorbed complex. The path itself starts 1.00 eV above the latter, and no barrier between those two was calculated.", "eV": {"r²SCAN+rVV10": 1.76, "HSE06-D3(BJ)": 1.81, "rev-vdW-DF2": 1.74, "RPBE": 1.87, "ωB97M-V": 1.95}, "agreement": "The slab's 4 methods with dispersion span 0.21 eV, or 12% of r²SCAN+rVV10's value.", "zero_point_term_to_add_eV": {"r²SCAN+rVV10": -0.11}}, {"quantity": "saddle's energy from the gas", "definition": "The energy of the saddle less that of the reactants apart. It's negative where the saddle lies below the gas's level.", "eV": {"r²SCAN+rVV10": 0.34, "HSE06-D3(BJ)": 0.49, "rev-vdW-DF2": 0.49, "RPBE": 1.18, "ωB97M-V": 0.56}, "agreement": "The slab's 4 methods with dispersion agree on the sign, and span 0.22 eV, or 65% of r²SCAN+rVV10's value. RPBE, without dispersion, has the same sign as r²SCAN+rVV10.", "zero_point_term_to_add_eV": {"r²SCAN+rVV10": 0.01}}, {"quantity": "reverse barrier", "definition": "The energy of the saddle less that of the path's end.", "eV": {"r²SCAN+rVV10": 2.1, "HSE06-D3(BJ)": 2.14, "rev-vdW-DF2": 2.06, "RPBE": 2.18, "ωB97M-V": 2.28}, "agreement": "The slab's 4 methods with dispersion span 0.22 eV, or 10% of r²SCAN+rVV10's value.", "zero_point_term_to_add_eV": {"r²SCAN+rVV10": -0.07}}, {"quantity": "adsorption energy", "definition": "The energy of the adsorbed complex less that of the reactants apart. It's negative where the gas binds, before it reacts. Only places near the reacting sites were searched.", "eV": {"r²SCAN+rVV10": -1.41, "HSE06-D3(BJ)": -1.32, "rev-vdW-DF2": -1.24, "RPBE": -0.69, "ωB97M-V": -1.4}, "agreement": "The slab's 4 methods with dispersion agree on the sign, and span 0.17 eV, or 12% of r²SCAN+rVV10's value. RPBE, without dispersion, has the same sign as r²SCAN+rVV10.", "zero_point_term_to_add_eV": {"r²SCAN+rVV10": 0.12}}, {"quantity": "reaction energy", "definition": "The energy of the products apart less that of the reactants apart. It's negative where the step releases energy. The surface after was relaxed from this path's end, and may not be in its lowest form.", "eV": {"r²SCAN+rVV10": -1.45, "HSE06-D3(BJ)": -1.33, "rev-vdW-DF2": -1.34, "RPBE": -1.19, "ωB97M-V": -1.4}, "agreement": "The slab's 4 methods with dispersion agree on the sign, and span 0.12 eV, or 8% of r²SCAN+rVV10's value. RPBE, without dispersion, has the same sign as r²SCAN+rVV10.", "zero_point_term_to_add_eV": {"r²SCAN+rVV10": 0.04}}, {"quantity": "reaction energy before anything leaves", "definition": "The energy of the path's end less that of the reactants apart.", "eV": {"r²SCAN+rVV10": -1.75, "HSE06-D3(BJ)": -1.65, "rev-vdW-DF2": -1.57, "RPBE": -1.0, "ωB97M-V": -1.72}, "agreement": "The slab's 4 methods with dispersion agree on the sign, and span 0.18 eV, or 10% of r²SCAN+rVV10's value. RPBE, without dispersion, has the same sign as r²SCAN+rVV10.", "zero_point_term_to_add_eV": {"r²SCAN+rVV10": 0.08}}, {"quantity": "desorption energy of what leaves", "definition": "The energy of the products apart less that of the path's end. It includes the surface's relaxation afterwards, and no barrier to it was searched for.", "eV": {"r²SCAN+rVV10": 0.31, "HSE06-D3(BJ)": 0.33, "rev-vdW-DF2": 0.23, "RPBE": -0.19, "ωB97M-V": 0.33}, "agreement": "The slab's 4 methods with dispersion agree on the sign, and span 0.10 eV, or 32% of r²SCAN+rVV10's value. RPBE, without dispersion, has the opposite sign to r²SCAN+rVV10.", "zero_point_term_to_add_eV": {"r²SCAN+rVV10": -0.04}}], "rate_constants": {"about": "log₁₀ of rates in s⁻¹ over one saddle at one site, by harmonic transition-state theory. Each takes its method's energies, and r²SCAN+rVV10's quantum vibrations of the atoms that the zero-point terms cover, with those under 50 cm⁻¹ raised to that. The spread is that of the methods with dispersion. It isn't the whole error, since tunnelling, other paths, anharmonic motion and the other atoms' entropy are left out. None is given where a barrier is too low for the theory, or from a molecule that the method binds by under 3kT. They haven't been checked against measurements, and aren't rates of growth or etching.", "tables": [{"of": "From the gas over the saddle. It's for a free site and an ideal gas at 1 Torr, and holds while adsorbed molecules mostly desorb again. None is given where they would mostly fill the site.", "rates": [{"celsius": 300, "log10_per_second": {"r²SCAN+rVV10": null, "HSE06-D3(BJ)": -2.8, "rev-vdW-DF2": -2.8, "RPBE": -8.9, "ωB97M-V": null}}, {"celsius": 400, "log10_per_second": {"r²SCAN+rVV10": -1.1, "HSE06-D3(BJ)": -2.2, "rev-vdW-DF2": -2.2, "RPBE": -7.3, "ωB97M-V": -2.7}, "spread_in_decades": 1.6}]}, {"of": "From the adsorbed complex over the saddle. The molecule can desorb instead, so this doesn't rank gases by how readily they react.", "rates": [{"celsius": 100, "log10_per_second": {"r²SCAN+rVV10": -9.8, "HSE06-D3(BJ)": -10.6, "rev-vdW-DF2": -9.5, "RPBE": -11.3, "ωB97M-V": -12.5}, "spread_in_decades": 3.0}, {"celsius": 200, "log10_per_second": {"r²SCAN+rVV10": -5.1, "HSE06-D3(BJ)": -5.7, "rev-vdW-DF2": -4.9, "RPBE": -6.3, "ωB97M-V": -7.2}, "spread_in_decades": 2.3}, {"celsius": 300, "log10_per_second": {"r²SCAN+rVV10": -2.0, "HSE06-D3(BJ)": -2.5, "rev-vdW-DF2": -1.8, "RPBE": -3.0, "ωB97M-V": -3.8}, "spread_in_decades": 2.0}, {"celsius": 400, "log10_per_second": {"r²SCAN+rVV10": 0.1, "HSE06-D3(BJ)": -0.3, "rev-vdW-DF2": 0.3, "RPBE": -0.7, "ωB97M-V": -1.3}, "spread_in_decades": 1.6}]}, {"of": "Backwards from the path's end over the saddle. The molecule can desorb instead, so this doesn't rank gases by how readily they react.", "rates": [{"celsius": 100, "log10_per_second": {"r²SCAN+rVV10": -16.6, "HSE06-D3(BJ)": -17.2, "rev-vdW-DF2": -16.2, "RPBE": null, "ωB97M-V": -19.0}, "spread_in_decades": 2.8}, {"celsius": 200, "log10_per_second": {"r²SCAN+rVV10": -10.9, "HSE06-D3(BJ)": -11.4, "rev-vdW-DF2": -10.6, "RPBE": null, "ωB97M-V": -12.9}, "spread_in_decades": 2.3}, {"celsius": 300, "log10_per_second": {"r²SCAN+rVV10": -7.3, "HSE06-D3(BJ)": -7.7, "rev-vdW-DF2": -7.0, "RPBE": null, "ωB97M-V": -8.8}, "spread_in_decades": 1.8}, {"celsius": 400, "log10_per_second": {"r²SCAN+rVV10": -4.7, "HSE06-D3(BJ)": -5.0, "rev-vdW-DF2": -4.4, "RPBE": null, "ωB97M-V": -6.0}, "spread_in_decades": 1.6}]}]}, "notes": ["A separate search over sites and conformers found no product of this equation alone that lies more than 0.05 eV below this path's."], "states": {"about": "All of these are r²SCAN+rVV10's, unless a key names another method. An atom's number is its place in the cell, and a bonded neighbour is any atom within about 1.3 times the sum of the covalent radii, which at a saddle can be a mere contact. Energies count from the surface before the step, with any arriving gas far away. An imaginary wavenumber is from DFT's curvature along a direction that the optimiser's model gave, so its size is a lower limit. Stiff vibrations are the harmonic ones above 1300 cm⁻¹, of the atoms around the reacting bonds alone. A slab's gap and edges are those of the whole thin slab at its k-points, surface states and underside included, so they aren't the material's own. Where a molecule has no bound empty level, its LUMO is a state of its box. The dipole is the whole cell's, and is positive where its positive end is on top.", "in_order": [{"state": "the surface before the step", "is": "a minimum", "lengths_Å": {"Al126–C127": 1.94}, "stiff_vibrations_per_cm": [1449, 1452, 3008, 3073, 3084, 3779], "bonded_neighbours_Å": {"Al126": "O116 1.74, O134 1.81, O121 1.83, C127 1.94", "C127": "H128 1.09, H129 1.09, H130 1.10, Al126 1.94"}, "bader_charges_e": {"Al126": 2.52, "C127": -0.74}, "gap_eV": {"r²SCAN+rVV10": 4.85, "HSE06-D3(BJ)": 5.96}, "band_edges_from_the_vacuum_eV": {"r²SCAN+rVV10": {"highest_filled": -6.63, "lowest_empty": -1.78}, "HSE06-D3(BJ)": {"highest_filled": -7.36, "lowest_empty": -1.4}}, "dipole_e_Å": 0.28}, {"state": "the arriving gas", "is": "a molecule of H₂O", "lengths_Å": {"O142–H143": 0.96}, "stiff_vibrations_per_cm": [1642, 3811, 3913], "bonded_neighbours_Å": {"O142": "H143 0.96, H144 0.96", "H143": "O142 0.96"}, "bader_charges_e": {"O142": -1.13, "H143": 0.57}, "homo_lumo_gap_eV": {"r²SCAN+rVV10": 7.22, "HSE06-D3(BJ)": 7.97}}, {"state": "the adsorbed complex", "is": "a minimum off the path, the lowest that was found with the gas whole, which may lie at another site", "energy_eV": -1.41, "lengths_Å": {"O142–H143": 1.01, "O142–Hf101": 2.3, "H143–O120": 1.65}, "bonded_neighbours_Å": {"Hf101": "O80 2.05, O113 2.11, O105 2.12, O95 2.13, O89 2.22, O111 2.24, O142 2.30", "O120": "H123 0.96, Hf97 2.09", "O142": "H144 0.97, H143 1.01, Hf101 2.30", "H143": "O142 1.01"}, "bader_charges_e": {"Hf101": 2.73, "O120": -1.27, "O142": -1.24, "H143": 0.65, "sum over the atoms from the gas": 0.01}, "gap_eV": {"r²SCAN+rVV10": 4.86, "HSE06-D3(BJ)": 5.96}, "dipole_e_Å": 0.36, "other_bonds_since_the_reactants": "Hf101–O142 formed"}, {"state": "the path's start", "is": "a minimum", "energy_eV": -0.42, "lengths_Å": {"H143–C127": 2.55, "Al126–O142": 2.07, "O142–H143": 0.96, "Al126–C127": 2.0}}, {"state": "the saddle", "is": "a saddle", "energy_eV": 0.34, "lengths_Å": {"H143–C127": 1.4, "Al126–O142": 1.9, "O142–H143": 1.22, "Al126–C127": 2.21}, "angles_deg": {"O142–H143–C127": 157, "Al126–C127–H143": 56, "H143–O142–Al126": 68, "C127–Al126–O142": 77}, "imaginary_wavenumber_per_cm": 1133, "bonded_neighbours_Å": {"Al126": "O116 1.75, O121 1.84, O134 1.85, O142 1.90, H143 1.84, C127 2.21", "C127": "H128 1.09, H129 1.09, H130 1.10, H143 1.40, Al126 2.21", "O142": "H144 0.98, H143 1.22, Al126 1.90", "H143": "O142 1.22, C127 1.40, Al126 1.84"}, "bader_charges_e": {"Al126": 2.57, "C127": -0.6, "O142": -1.37, "H143": 0.46}, "gap_eV": {"r²SCAN+rVV10": 4.56, "HSE06-D3(BJ)": 5.63}, "dipole_e_Å": 0.32}, {"state": "the path's end", "is": "a minimum", "energy_eV": -1.75, "lengths_Å": {"H143–C127": 1.09, "Al126–O142": 1.7, "O142–H143": 4.04, "Al126–C127": 4.35}, "bonded_neighbours_Å": {"Al126": "O142 1.70, O116 1.73, O134 1.79, O121 1.81", "C127": "H130 1.09, H129 1.09, H143 1.09, H128 1.09", "O142": "H144 0.95, Al126 1.70", "H143": "C127 1.09"}, "bader_charges_e": {"Al126": 2.58, "C127": -0.03, "O142": -1.44, "H143": 0.02}, "gap_eV": {"r²SCAN+rVV10": 4.84, "HSE06-D3(BJ)": 5.96}, "dipole_e_Å": 0.27}, {"state": "the surface after the step", "is": "a minimum", "lengths_Å": {"Al126–O142": 1.7}, "stiff_vibrations_per_cm": [3782, 3941], "bonded_neighbours_Å": {"Al126": "O142 1.70, O116 1.73, O134 1.79, O121 1.81", "O142": "H144 0.95, Al126 1.70"}, "bader_charges_e": {"Al126": 2.58, "O142": -1.44}, "gap_eV": {"r²SCAN+rVV10": 4.84, "HSE06-D3(BJ)": 5.97}, "band_edges_from_the_vacuum_eV": {"r²SCAN+rVV10": {"highest_filled": -6.69, "lowest_empty": -1.84}, "HSE06-D3(BJ)": {"highest_filled": -7.43, "lowest_empty": -1.46}}, "dipole_e_Å": 0.23}, {"state": "the leaving gas", "is": "a molecule of CH₄", "lengths_Å": {"H143–C127": 1.09}, "bonded_neighbours_Å": {"C127": "H130 1.09, H143 1.09, H128 1.09, H129 1.09", "H143": "C127 1.09"}, "bader_charges_e": {"C127": 0.02, "H143": -0.01}, "homo_lumo_gap_eV": {"r²SCAN+rVV10": 9.74, "HSE06-D3(BJ)": 10.18}}]}, "structures": {"about": "Positions in Å of the reacting groups and the atoms that hold them, with the vacuum along +z. The slab is periodic in its plane, so two bonded atoms may be printed a cell apart. The minima and saddles are r²SCAN+rVV10's.", "the path's start": "O116 1.22 9.97 16.07; O121 2.34 12.45 16.88; Al126 1.50 10.92 17.56; C127 1.40 10.58 19.53; H128 0.45 10.12 19.80; H129 1.47 11.50 20.12; H130 2.17 9.92 19.95; O134 -0.31 11.37 17.32; O142 3.44 10.21 17.69; H143 3.61 9.77 18.53; H144 3.67 9.58 16.92", "the saddle": "O116 1.21 9.96 16.04; O121 2.35 12.53 16.89; Al126 1.58 10.95 17.44; C127 1.41 10.27 19.53; H128 0.44 9.78 19.39; H129 1.27 11.21 20.07; H130 1.96 9.63 20.23; O134 -0.21 11.39 17.37; O142 3.32 10.29 17.83; H143 2.54 10.08 18.74; H144 3.58 9.56 17.23", "the path's end": "O116 1.19 9.96 16.03; O121 2.40 12.39 16.86; Al126 1.42 10.98 17.42; C127 -0.67 7.21 18.02; H128 -1.51 6.66 17.59; H129 -1.04 8.14 18.46; H130 -0.22 6.58 18.78; O134 -0.34 11.31 17.39; O142 2.12 10.55 18.90; H143 0.09 7.46 17.28; H144 1.98 9.72 19.36"}, "notes_on_the_results": {"doubts": ["The path's start lies 1.00 eV above the adsorbed complex. No path up to it was converged, so a higher saddle may lie there. Or a much easier way may start from that complex.", "In the adsorbed complex, from which the barrier counts, the gas is bonded to Hf101 and not to the reacting site. It binds there by 1.41 eV in r²SCAN+rVV10, so much of that value may be its release, and not the reaction's own barrier."]}, "run_times": ["search for the lowest product with the learned potential PET-MAD and D3(BJ), 2 runs (144 to 146 atoms): 610 to 866 s each on 16 vCPUs (AMD EPYC, Intel Xeon).", "first guesses at the step's saddles with the learned potential PET-MAD and D3(BJ), 2 runs (144 to 146 atoms): 357 to 741 s each on 16 vCPUs (AMD EPYC, Intel Xeon).", "relaxations with a learned potential, and not DFT, 3 runs (139 to 144 atoms): 35 to 54 s each on one shared H100.", "checks of the proposed structures with the learned potential PET-MAD and D3(BJ), 3 runs (144 to 146 atoms): 45 to 881 s each on 8 vCPUs (AMD EPYC, Intel Xeon).", "r²SCAN+rVV10 relaxation in our DFT code, with the learned potential PET-MAD choosing the steps, 14 runs (126 to 144 atoms): 44 to 180 s each on 16 vCPUs (AMD EPYC, Intel Xeon).", "r²SCAN+rVV10 single point in our DFT code, with a search for lower electronic states, 17 runs (126 to 144 atoms): 99 to 681 s each on 16 vCPUs (AMD EPYC, Intel Xeon).", "r²SCAN+rVV10 relaxation of a molecule in our DFT code, with the learned potential PET-MAD choosing the steps, 4 runs (3 to 20 atoms): 12 to 62 s each on 8 vCPUs (AMD EPYC, Intel Xeon).", "r²SCAN+rVV10 single point of a molecule in our DFT code, with a search for lower electronic states, 4 runs (3 to 20 atoms): 15 to 62 s each on 8 vCPUs (AMD EPYC, Intel Xeon).", "search for the step's paths with the learned potential PET-MAD and D3(BJ) (144 atoms): 8,206 s on 16 vCPUs (AMD EPYC).", "searches for saddles and their ends with a learned potential, and not DFT, 3 runs (144 atoms): 29 to 439 s each on one shared H100.", "turning groups about their bonds, with no energies: 8 s on 4 vCPUs (AMD EPYC).", "r²SCAN+rVV10 search for saddles and their ends in our DFT code, with the learned potential PET-MAD choosing the steps (144 atoms): 1,975 s on 16 vCPUs (AMD EPYC).", "rev-vdW-DF2 single point of a molecule in our DFT code, with a search for lower electronic states, 2 runs (3 to 5 atoms): 11 to 20 s each on 8 vCPUs (AMD EPYC).", "RPBE single point of a molecule in our DFT code, with a search for lower electronic states, 2 runs (3 to 5 atoms): 6 to 11 s each on 8 vCPUs (AMD EPYC).", "HSE06-D3(BJ) single point of a molecule in our DFT code, with a search for lower electronic states, 2 runs (3 to 5 atoms): 12 to 19 s each on 8 vCPUs (AMD EPYC).", "ωB97M-V single point of a molecule in our DFT code, with a search for lower electronic states, 2 runs (3 to 5 atoms): 34 to 53 s each on 8 vCPUs (AMD EPYC).", "rev-vdW-DF2 single point in our DFT code, with a search for lower electronic states (141 atoms): 152 s on 16 vCPUs (Intel Xeon).", "RPBE single point in our DFT code, with a search for lower electronic states (141 atoms): 230 s on 16 vCPUs (Intel Xeon).", "HSE06-D3(BJ) single point in our DFT code, with a search for lower electronic states (141 atoms): 43 s on one H100.", "ωB97M-V single point in our DFT code, with a search for lower electronic states (141 atoms): 62 s on one H100.", "rev-vdW-DF2 single points on 4 structures in our DFT code, with a search for lower electronic states (144 atoms): 1,050 s on 16 vCPUs (Intel Xeon).", "RPBE single points on 4 structures in our DFT code, with a search for lower electronic states (144 atoms): 479 s on 16 vCPUs (Intel Xeon).", "HSE06-D3(BJ) single points on 4 structures in our DFT code, with a search for lower electronic states (144 atoms): 93 s on one H100.", "ωB97M-V single points on 4 structures in our DFT code, with a search for lower electronic states (144 atoms): 262 s on one H100.", "r²SCAN+rVV10 force constants by finite differences in our DFT code, 5 runs (139 to 144 atoms): 970 to 2,217 s each on 16 vCPUs (AMD EPYC, Intel Xeon).", "r²SCAN+rVV10 force constants by finite differences in our DFT code, 2 runs (3 to 5 atoms): 35 to 93 s each on 8 vCPUs (AMD EPYC)."]}